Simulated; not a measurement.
{"formula": "Sr3Co2TaO9", "space_group": "C2", "property": "dielectric response", "method": {"name": "r²SCAN+U (U = 2.3 eV on Co) finite displacements for the vibrations and the Born charges, by forces and Berry phases, and HSE06 perturbation theory for the electronic permittivity, at 0 K, in its magnetic order", "program": "dft", "known_error": "In our tests of this method on magnetic insulators in which HSE06 gave a value, most of them with a U, the electronic permittivity was typically 5% from the measured one (12 crystals, whose mean errors reached 10%), and the static one typically 7% (15, many measured at room temperature, whose mean errors reached 21%)."}, "notes": ["Perturbation theory here doesn't take r²SCAN with spin, so the electronic permittivity is HSE06's, on the same structure.", "The indices and the reflectance, at normal incidence, hold well below the gap and above the vibrations, and the polarisability is by Clausius and Mossotti's relation. A single permittivity is a mean over directions, and the single index and the reflectance follow from the mean electronic permittivity. The principal indices are listed lowest first, and the birefringence is their spread.", "Tensors have x along a and y in the plane of a and b, and a Born tensor is that of the atom at its site's listed position, with a row for each direction of the field. An element's sites are numbered in the structure's order.", "The listed frequencies are harmonic, at Γ and transverse, with each degenerate set given once. Stability away from Γ wasn't calculated.", "The static permittivity is for a cell that keeps its shape, so it leaves out any part from a piezoelectric strain.", "The values leave out spin–orbit coupling.", "The remaining notes are on the crystal's structure and ground state.", "In our tests on oxides, the gap in r²SCAN with a U missed measured ones by 0.5 eV on average, and was about as often too wide as too narrow.", "r²SCAN+U can choose the wrong magnetic order, or give one to a crystal that really has none.", "With a U, an order of the d orbitals can distort a crystal far more than it really does."], "caution": "Some of these results are doubtful; see the notes after them.", "structure": {"cell": {"a": 9.61, "b": 5.558, "c": 6.805, "beta": 90.55}, "sites": [["Sr", "2a", 0, 0, 0], ["Sr", "4c", 0.1655, 0.5024, 0.3239], ["Co", "4c", 0.1665, 0.5038, 0.8384], ["Ta", "2b", 0, 0.0072, 0.5], ["O", "2a", 0, 0.4853, 0], ["O", "4c", 0.082, 0.7702, 0.6728], ["O", "4c", 0.0845, 0.2717, 0.6658], ["O", "4c", 0.1673, 0.0115, 0.3359], ["O", "4c", 0.2496, 0.2043, 0.9936]], "relaxed_in": "r²SCAN+U (U = 2.3 eV on Co)", "starting_structure": "a calculated one from the Alexandria database"}, "values": {"static_permittivity": 50.3, "electronic_permittivity": 7.91, "ionic_permittivity": 42.4, "refractive_index": 2.81, "principal_refractive_indices": [2.386, 2.454, 3.467], "birefringence": 1.081, "reflectance_below_the_gap": 0.226, "electronic_polarisability_Å3_per_formula_unit": 30.2, "static_permittivity_tensor": [[68.0, 0, -15.1], [0, 37.6, 0], [-15.1, 0, 45.2]], "electronic_permittivity_tensor": [[10.4, 0, -2.65], [0, 5.69, 0], [-2.65, 0, 7.63]], "born_charges_e": [{"site": "Sr1", "mean": 2.54, "tensor": [[2.86, 0, 0.27], [0, 2.46, 0], [-0.06, 0, 2.29]]}, {"site": "Sr2", "mean": 2.54, "tensor": [[2.42, -0.34, -0.05], [-0.09, 2.51, 0.4], [0.03, -0.11, 2.7]]}, {"site": "Co", "mean": 4.03, "tensor": [[3.89, -0.91, 1.75], [0.23, 4.71, 0.03], [0.52, 0.94, 3.49]]}, {"site": "Ta", "mean": 9.1, "tensor": [[9.32, 0, -2.91], [0, 7.5, 0], [-0.72, 0, 10.48]]}, {"site": "O1", "mean": 0.69, "tensor": [[2.81, 0, -2.71], [0, -1.3, 0], [-2.73, 0, 0.56]]}, {"site": "O2", "mean": -2.86, "tensor": [[-2.28, 0.76, -0.51], [0.88, -3.26, 1.43], [-0.7, 1.21, -3.04]]}, {"site": "O3", "mean": -3.2, "tensor": [[-1.61, 0.74, 0.38], [-0.85, -3.56, -1.26], [-1.71, -2.91, -4.44]]}, {"site": "O4", "mean": -4.2, "tensor": [[-6.59, -0.11, 3.65], [0.22, -1.73, -0.31], [3.36, -0.09, -4.28]]}, {"site": "O5", "mean": -2.48, "tensor": [[-3.32, 2.87, -2.55], [0.75, -3.01, 0.93], [0.25, -0.65, -1.1]]}], "infrared_active_frequencies_cm-1": [88, 91, 97, 105, 109, 114, 119, 121, 127, 130, 131, 133, 141, 157, 157, 202, 213, 243, 244, 250, 254, 261, 267, 268, 281, 294, 296, 342, 357, 371, 400, 403, 417, 435, 527, 536, 579, 611, 618, 629, 670, 848], "permittivity_that_each_adds": [0.76, 0.22, 2.8, 1.63, 2.16, 0.24, 0.04, 0.89, 1.33, 2.17, 0.49, 0.1, 3.27, 0.22, 0.44, 4.55, 3.31, 1.11, 1.57, 1.69, 0.08, 0.67, 1.83, 0.32, 0.08, 0.54, 3.79, 2.24, 0.01, 0.68, 0.0, 0.27, 0.02, 0.0, 0.08, 0.54, 0.83, 0.5, 0.58, 0.06, 0.25, 0.0], "other_optical_frequencies_cm-1": [], "highest_polar_longitudinal_frequency_cm-1": 850}, "ground_state": {"method": "r²SCAN+U", "program": "dft", "energy_above_hull_meV_per_atom": 34, "magnetic_order": "antiferromagnetic"}, "notes_on_the_results": {"notes": ["Of the 42.4 that the ions add to the mean permittivity, 4.55 comes from the vibration at 202 cm⁻¹ (kinetic energy 48% Co and 46% O) and 3.79 from that at 296 cm⁻¹ (48% O and 48% Co). The lowest vibration that adds 0.1 or more is at 88 cm⁻¹ (53% O and 37% Sr), and adds 0.76. The polar vibrations' mean frequency, weighted by what each adds and taken over inverse squares, is 160 cm⁻¹.", "The lowest optical vibration's kinetic energy is 53% O and 37% Sr, and the highest one's 99% O.", "Where the gap without exact exchange is narrow or closed, as it is here, HSE06's electronic permittivity can be far off.", "Whether it has a gap depends on its magnetic state, since it is a metal in at least one other that was tried.", "A comparison in PBEsol, with a U of 3.32 eV on Co, on the crystal relaxed again, gave no result. One of its runs stopped before its end. That relaxation, and any run in PBEsol with phonons or Berry phases, count in this record's times, but not in its values.", "The remaining notes are on the crystal's structure and ground state.", "The crystal's relaxation began in space group P-3m1 with 15 atoms in the primitive cell, and didn't keep that symmetry."]}, "run_times": {"this_property": ["r²SCAN+U finite-difference Γ-point phonons with their ground state (30 atoms, 120 k-points, spin-polarised): 36 min on 16 vCPUs (AMD EPYC).", "r²SCAN+U single point with Berry-phase polarisation, 46 runs (30 atoms, 168 k-points, spin-polarised): 83 s to 5.6 min each on 16 vCPUs, summing to 2.4 h.", "HSE06 single point (30 atoms, 24 k-points, spin-polarised): 11 min on 16 vCPUs (Intel Xeon).", "HSE06 DFPT permittivity and Born charges with their ground state (30 atoms, 24 k-points, further k-points of its own for the field's response, spin-polarised): 2.1 h on 32 vCPUs (Intel Xeon).", "PBEsol+U single point, 2 runs (30 atoms, 24 k-points, spin-polarised): 39 to 47 s each on 4 vCPUs (Intel Xeon).", "PBEsol+U single point, 2 runs (30 atoms, spin-polarised): 60 s (128 k-points) and 72 s (120 k-points) on 16 vCPUs (Intel Xeon).", "PBEsol+U search for the lowest filling of the orbitals (30 atoms, 8 k-points, spin-polarised, light settings): 1.8 min on 4 vCPUs (Intel Xeon).", "PBEsol+U relaxation (30 atoms, 60 k-points, spin-polarised, 8 steps): 58 s on 16 vCPUs (Intel Xeon).", "PBEsol+U single point with band energies, 2 runs (30 atoms, 120 k-points, spin-polarised): 24 s (bands at 13 k-points) and 2.4 min (bands at 122 k-points) on 16 vCPUs (Intel Xeon).", "PBEsol+U DFPT Γ-point phonons, permittivity and Born charges with their ground state, unfinished (30 atoms, 120 k-points, spin-polarised): 3.1 h on 16 vCPUs (Intel Xeon).", "Together these used 171 vCPU-hours."]}}